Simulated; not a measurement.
{"formula": "ScInS2", "space_group": "R-3m", "property": "point defect", "of": {"defect": "In vacancy"}, "method": {"name": "r²SCAN supercell at one k-point, searched from several starting structures in PBEsol, corrected for its size, and set against HSE06's band edges", "program": "VASP 6.6.1, with our DFT code for the band edges and the permittivity, and pydefect 0.10.1 for the correction"}, "notes": ["Charges from +1 to −1 were calculated, in a supercell of 48 atoms whose images lie 10.8 Å apart. There, at one mean-value k-point, away from Γ, VASP relaxed six defect structures with PBEsol, and then, with r²SCAN, the best at each charge that the defect held. A relaxation stops, often at its first step in the second functional, once it is predicted to gain under 4 meV more in the first or 8 meV in the second, and that gain is counted. One that runs out of steps may have up to 50 meV left. The size correction (after Kumagai and Oba) uses a static permittivity of 44 to 119 by axis."], "caution": "Some of these results are doubtful; see the notes after them.", "values": {"host_band_gap_eV": 0.83, "stable_charges": [0, -1], "transition_levels": [{"charges": "0/-1", "above_valence_band_eV": 0.0, "below_conduction_band_eV": 0.83, "kind": "shallow acceptor"}], "formation_energy_with_fermi_level_at_valence_band_top_eV": {"0": 0.08, "-1": 0.09}, "formation_energy_with_fermi_level_in_mid_gap_eV": -0.33, "growth_for_these_energies": {"favours_the_defect": "most", "chemical_potentials_from_elements_at_0_K_eV": {"In": 0.0}, "in_equilibrium_with": ["the phases into which the crystal would decompose, in its place", "elemental In"]}}, "structure": {"cell": {"a": 3.753, "c": 22.289}, "sites": [["Sc", "3a", 0, 0, 0], ["In", "3b", 0, 0, 0.5], ["S", "6c", 0, 0, 0.2691]], "relaxed_in": "r²SCAN", "starting_structure": "a calculated one from the Alexandria database"}, "ground_state": {"method": "r²SCAN", "program": "our DFT code", "energy_above_hull_meV_per_atom": 49, "magnetic_order": "none"}, "notes_on_the_results": {"notes": ["Aligned by the mean electrostatic potential, HSE06's valence-band top lies 0.18 eV below r²SCAN's, and its conduction-band bottom 0.04 eV above r²SCAN's, whose gap is 0.62 eV with the supercell's settings. Unless it is said below, a deep level stays put while those edges move, so its depth changes by that edge's shift.", "The level (0/−1) is shallow: no deeper state of its hole was found by a search that began in PBEsol, and a hydrogen-like model with a calculated band mass of 0.31 free-electron masses binds it by under 0.01 eV.", "At a charge of −1, its 6 nearest S (at first 3.15 Å away) move by under 0.05 Å on average, and its 6 nearest In (at first 3.75 Å away) move about 0.1 Å inwards.", "These energies put the crystal 49 meV per atom above its competing phases of other formulas, so it is taken as level with them, which narrows the chemical potentials' range or fixes them.", "With the Fermi level less than 0.75 eV below the conduction-band bottom its energy is below zero, so it would form until it had pushed the Fermi level back.", "The remaining notes are on the crystal's structure and ground state.", "Another structure of this formula, one built by analogy with a form of TlScS₂, in space group P6_3/mmc, lies 7 meV per atom below the crystal.", "At its size, the gap in r²SCAN is typically 20 to 40% too narrow, by our tests, and can be under half the real one."], "on_the_method": {"known_error": "This sort of defect wasn't checked systematically, but donors' levels deeper than 0.1 eV were 0.4 eV from measured ones on average, and anion vacancies' 0.6 eV; formation energies were 0.5 eV off for Schottky and Frenkel pairs, nearly all in halides, and a like calculation of neutral oxygen vacancies was 0.8 eV off."}}, "run_times": {"this_property": ["Our DFT code, r²SCAN single point, 2 runs (4 atoms): 4 s (100 k-points) and 4 s (400 k-points) on 4 vCPUs (Intel Xeon).", "Our DFT code, HSE06 single point with band energies (4 atoms, 196 k-points, bands at 2 k-points): 23 s on 16 vCPUs (Intel Xeon).", "Our DFT code, r²SCAN single point with band energies (4 atoms, 256 k-points, bands at 4 k-points): 4 s on 4 vCPUs (Intel Xeon).", "Our DFT code, r²SCAN DFPT Γ-point phonons, permittivity and Born charges with their ground state (4 atoms, 196 k-points, further k-points of its own for the field's response): 45 s on 4 vCPUs (Intel Xeon).", "Our DFT code, r²SCAN DFPT Γ-point phonons with their ground state (4 atoms, 722 k-points): 26 s on 16 vCPUs (Intel Xeon).", "pydefect, finite-size charge corrections, 5 runs: 2 to 3 s each on 4 vCPUs (AMD EPYC), summing to 14 s.", "Its runs, timed or not, include those on the perfect crystal, and any on an element, but not those behind its hull of competing phases."]}}